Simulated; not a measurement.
{"formula": "Ca2TiMoO6", "space_group": "P-1", "property": "relaxed structure and formation energy", "method": {"name": "r²SCAN+U (U = 1.4 eV on Ti and 2.7 eV on Mo)", "program": "dft", "known_error": "On oxides and halides with a U in our tests, it missed measured formation enthalpies by 0.03 eV per atom and volumes by 1% on average. Its competing phases and elements may have used any of our builds. Put on one zero, their energies agreed within 0.13 meV per atom in nine of ten, but about one magnetic run in fifty ended in another state."}, "notes": ["A learned potential took the relaxation's first steps, and DFT finished it. No distortion of lower symmetry was looked for, except any that an order of spins or orbitals brings, so the crystal may be unstable against one.", "The hull is built from a list of measured and predicted phases of these elements, in the same method. Most of those were relaxed by a learned potential and then loosely by DFT, which in a few left the potential's cell as it was.", "The energies of the metals with a U, and of O₂, F₂ and Cl₂, each have a shift that is fitted to measured formation enthalpies.", "A label such as Ca1 counts that element's sites, in the structure's order.", "The formation energy is relative to fcc Ca, Ti's fitted energy, Mo's fitted energy and O₂'s fitted energy.", "Our list of phases has no other structure of this formula, so none was compared.", "Its gap is called direct or indirect in the zone of the magnetic cell, which is twice as large as the crystal's primitive cell and folds its bands.", "The gap in r²SCAN+U may be too narrow, but a U on Mo or W can also open a gap in a crystal that is really a metal.", "r²SCAN+U can choose the wrong magnetic order, or give one to a crystal that really has none.", "With a U, an order of the d orbitals can distort a crystal far more than it really does."], "caution": "Some of these results are doubtful; see the notes after them.", "values": {"formation_energy_eV_per_atom": -3.041, "energy_above_hull_meV_per_atom": 5, "band_gap_eV": 1.27, "gap_is_direct": false, "least_direct_gap_eV": 1.35, "density_g_per_cm3": 4.58, "volume_Å3_per_atom": 11.59, "magnetic_order": "antiferromagnetic", "kind_of_order_is_decided_in_this_method": true, "net_moment_μB_per_formula_unit": 0.0, "dimensions_of_bonding": 3, "is_polar": false, "nearest_neighbours_Å": {"Ti–O": 1.94, "Mo–O": 1.98, "Ca–O": 2.34}, "neighbours": {"Ca1 and Ca2": "8 O at 2.34 to 2.72 Å [more O from 3.13 Å]", "Ti1 and Ti2": "6 O at 1.94 to 2.00 Å [TiO₆ octahedron]", "Mo1 and Mo2": "6 O at 1.98 to 2.07 Å [MoO₆ octahedron]", "O1": "2 Ti at 1.98 Å (151° apart) and 2 Ca at 2.34 and 2.41 Å", "O2, O3, O4 and O5": "1 Ti at 1.94 to 2.00 Å, 1 Mo at 2.01 to 2.07 Å (Ti–O–Mo 151 to 152°) and 3 Ca at 2.34 to 2.72 Å", "O6": "2 Mo at 1.98 Å (151° apart) and 2 Ca at 2.36 and 2.46 Å"}, "shortest_distances_of_other_pairs_Å": {"Ca–Ti": 3.14, "Ca–Mo": 3.17, "Ca–Ca": 3.76, "Ti–Ti": 3.84, "Mo–Mo": 3.84, "Ti–Mo": 3.89}, "lowest_mixture_of_other_formulas": [{"formula": "CaMoO3", "space_group": "P2_1/c", "share_of_atoms": 0.5, "formation_energy_eV_per_atom": -2.637, "structure_is_from": "the Materials Project"}, {"formula": "CaTiO3", "space_group": "Pnma", "share_of_atoms": 0.5, "formation_energy_eV_per_atom": -3.455, "structure_is_from": "the Materials Project"}], "energy_above_that_mixture_meV_per_atom": 5}, "structure": {"cell": {"a": 5.421, "b": 5.573, "c": 7.673, "alpha": 89.89, "beta": 89.73, "gamma": 89.98}, "sites": [["Ca", "2i", 0.0143, 0.5529, 0.251], ["Ca", "2i", 0.4884, 0.0449, 0.249], ["Ti", "1a", 0, 0, 0], ["Ti", "1b", 0, 0, 0.5], ["Mo", "1e", 0.5, 0.5, 0], ["Mo", "1h", 0.5, 0.5, 0.5], ["O", "2i", 0.0863, 0.0255, 0.7496], ["O", "2i", 0.1958, 0.285, 0.4516], ["O", "2i", 0.2018, 0.2928, 0.0446], ["O", "2i", 0.2873, 0.8026, 0.0458], ["O", "2i", 0.2937, 0.7947, 0.4545], ["O", "2i", 0.4135, 0.5241, 0.7501]], "relaxed_in": "r²SCAN+U (U = 1.4 eV on Ti and 2.7 eV on Mo)", "before_relaxation": {"source": "a calculated one from the Open Quantum Materials Database", "space_group": "P2_1/m", "cell": {"a": 5.413, "b": 7.69, "c": 5.535, "beta": 90.3}, "sites": [["Ca", "2e", 0.0092, 0.25, 0.5531], ["Ca", "2e", 0.4909, 0.25, 0.0455], ["Ti", "2a", 0, 0, 0], ["Mo", "2d", 0.5, 0, 0.5], ["O", "2e", 0.5761, 0.25, 0.4841], ["O", "2e", 0.9169, 0.25, 0.9758], ["O", "4f", 0.2015, 0.0436, 0.2939], ["O", "4f", 0.2951, 0.0415, 0.7959]]}}, "notes_on_the_results": {"notes": ["The crystal's structure is within 0.1 Å of space group P2_1/m.", "The crystal's relaxation began in space group P2_1/m with 20 atoms in the primitive cell, and didn't keep that symmetry.", "Through its 8 O, Ca1 shares faces with 2 Ti, edges with 4 Ca and 4 Mo, and corners with 6 Ca and 2 Ti. Through its 8 O, Ca2 shares faces with 2 Mo, edges with 4 Ca and 4 Ti, and corners with 6 Ca and 2 Mo. Through its 6 O, each Ti shares faces with 2 Ca, edges with 4 Ca, and corners with 2 Ca, 2 Ti (Ti–O–Ti 151°) and 4 Mo. Through its 6 O, each Mo shares faces with 2 Ca, edges with 4 Ca, and corners with 2 Ca, 4 Ti and 2 Mo (Mo–O–Mo 151°).", "Occupations of the d shells' natural orbitals, out of 1 for each spin, with U = 2.7 eV on Mo and 1.4 eV on Ti: Ti1, majority 0.30, 0.28, 0.20, 0.18, 0.16 and minority 0.29 × 2, 0.18, 0.17 × 2; Ti2, 0.30, 0.28, 0.20, 0.18, 0.16 in both spins; Mo1, majority 0.97, 0.94, 0.38, 0.35, 0.33 and minority 0.33, 0.32, 0.22, 0.19, 0.17; Mo2, majority 0.97, 0.94, 0.39, 0.34, 0.33 and minority 0.33, 0.32, 0.22, 0.19, 0.17.", "The electrons with a U may settle in several states, and this is the lowest that a search found in this cell. The orbitals with a U have less symmetry than the starting structure, and the atoms were free to follow."]}, "run_times": {"relaxation_and_ground_state": ["The learned potential PET-MAD, first guess at the structure, which DFT may not use (20 atoms): 11 s on 4 vCPUs (Intel Xeon).", "r²SCAN+U single point, 5 runs (20 atoms, 36 k-points, spin-polarised): 37 to 45 s each on 4 vCPUs (AMD EPYC), summing to 3.5 min.", "r²SCAN+U search for the lowest filling of the orbitals, 2 runs (20 atoms, 12 k-points, spin-polarised, light settings): 2.3 to 5.3 min each on 4 vCPUs (AMD EPYC).", "r²SCAN+U search for the lowest filling of the orbitals (40 atoms, 8 k-points, spin-polarised, light settings): 20 s on 16 vCPUs (AMD EPYC).", "r²SCAN+U single point, 2 runs (20 atoms, 36 k-points): 14 s (light settings) and 36 s (spin-polarised) on 4 vCPUs (AMD EPYC).", "r²SCAN+U single point, 20 runs (spin-polarised): from 7 s (20 atoms, 36 k-points) to 47 s (40 atoms, 24 k-points, light settings) on 16 vCPUs (AMD EPYC), summing to 7.1 min.", "r²SCAN+U relaxation, 6 runs (spin-polarised): from 31 s (20 atoms, 90 k-points, 3 steps) to 2.4 min (40 atoms, 90 k-points, 7 steps) on 16 vCPUs (AMD EPYC), summing to 5.5 min.", "r²SCAN+U single point with band energies, 2 runs (40 atoms, 90 k-points, spin-polarised): 64 s (bands at 35 k-points) and 95 s (bands at 70 k-points) on 16 vCPUs (AMD EPYC).", "Together these used 5.0 vCPU-hours."]}}